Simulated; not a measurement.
{"formula": "ZrPtZn2", "space_group": "Cmcm", "property": "optical response and colour of a metal", "method": {"name": "r²SCAN", "program": "dft", "known_error": "In our tests on 21 metals, its reflectance near 633 nm missed the measured one by 4 percentage points in the median, but by 19 to 28 in copper, TiN and AuAl₂, and in an earlier test by 38 in VN."}, "notes": ["The spectrum is that of independent particles, without local fields or spin–orbit coupling. The free electrons' damping isn't calculated, but taken as 0.1 eV. The transitions between bands are smeared by 0.1 eV, and their lifetimes, which would smooth peaks and dips, are left out.", "A reflectance is a flat surface's at normal incidence, and the colour is that of its mirror reflection in daylight. They and ε are means over polarisations. The film is free-standing and has that mean ε, and the sunlight is AM1.5G. The sphere is far smaller than the wavelength, and a value for a range is a mean over photon energy.", "The lowest plasmon is taken as the first energy at which ε₁ rises through zero with an ε₂ under 2, or under 5 if that zero is sharp. The strongest peak of energy loss can lie far higher. Over 8 eV ε₁ often grazes zero, so the plasmon can be many eV wide, and another zero could have counted. Its energy hasn't been tested against measurement."], "structure": {"cell": {"a": 4.291, "b": 9.38, "c": 6.577}, "sites": [["Zr", "4c", 0, 0.085, 0.25], ["Pt", "4c", 0, 0.7909, 0.25], ["Zn", "8f", 0, 0.3752, 0.0567]], "relaxed_in": "r²SCAN", "starting_structure": "a calculated one from the Alexandria database"}, "values": {"unscreened_plasma_energy_of_free_electrons_eV": 4.06, "least_unscreened_plasma_energy_over_polarisations_eV": 3.72, "polarisation_of_plasmon_and_onset": "along b", "lowest_plasmon_eV": 14.86, "interband_onset_eV": null, "reflectance_percent": {"450 nm": 51, "550 nm": 55, "633 nm": 54, "650 nm": 54}, "permittivity_at_633_nm": {"ε1": -1.5, "ε2": 19}, "interband_ε2": {"0.5 eV": 82, "0.75 eV": 49, "1 eV": 36, "1.25 eV": 28, "1.5 eV": 23, "2 eV": 18, "3 eV": 13, "5 eV": 8.5}, "plasmonic_quality_−ε1/ε2_at_633_nm": 0.08, "colour_CIELAB": {"L*": 79, "a*": -3, "b*": 2, "C*": 4}, "sunlight_absorbed_by_an_opaque_piece_percent": 39, "daylight_through_a_10_nm_film_percent": 23, "width_of_hyperbolic_range_eV": 0.0, "absorption_of_a_small_sphere_in_water_um2_per_um3": {"400 to 700 nm": 16, "700 to 1350 nm": 5.6}, "mean_interband_ε2_from_800_to_2500_nm": 40}, "ground_state": {"method": "r²SCAN", "program": "dft", "energy_above_hull_meV_per_atom": 64, "magnetic_order": "none"}, "notes_on_the_results": {"notes": ["The free electrons' plasma energy is 4.06 eV (4.2 along a, 4.2 along b and 3.7 along c). The plasmon is given for light polarised along b, where the crystal conducts best. That polarisation's ε₁ first rises through zero at 1.01 eV, but with an ε₂ of 39 that is too damped to count as a plasmon. The lowest zero that is sharp, or has little loss, is the plasmon at 14.86 eV.", "Up to 8 eV, the mean ε₂ of the transitions between bands has a local peak of 9.6 at 5.6 eV. For light polarised along b, the ε₂ of the transitions between bands is already over 1 at 0.3 eV, the lowest energy that is looked at, so no onset is given. A clear window, in which it stays under 1 just above the plasmon, is looked for only where the plasmon lies under 5 eV.", "At 633 nm, by axis, ε is −3.5 + 17i along a, −4.2 + 25i along b and 3.0 + 14i along c. Depending on the polarisation, it reflects 56% along a, 61% along b and 45% along c, a contrast of 16 points.", "The absorption of a small sphere of it in water has no strong, clear peak between 0.5 and 5 eV, but rises to 50 μm² per μm³ by 5 eV. The sphere's plasmon needs ε₁ near −3.5 and a small ε₂.", "From 1.81 eV to 2.92 eV, ε₁ is negative for one polarisation and positive for another, and that is the widest of several such stretches. But to count as hyperbolic it has to be larger in size than ε₂ in both, and no such range is 0.05 eV wide. Within that stretch it comes nearest at 2.04 eV, where ε is −3.9 + 16i along a, −2.1 + 24i along b and 4.2 + 15i along c.", "The remaining notes are on the crystal's structure and ground state.", "The crystal's relaxation began in space group P2_1/m with 8 atoms in the primitive cell, and ended within 0.03 Å of the higher symmetry of space group Cmcm."]}, "run_times": {"this_property": ["r²SCAN single point with independent-particle optics (8 atoms, 540 k-points, 270-point k-mesh for the optics, 116 bands, k·p interpolation between the k-points): 3.5 min on 4 vCPUs (Intel Xeon)."]}}